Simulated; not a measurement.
{"series": "on α-cristobalite SiO₂(101) with 4.9 single silanols per nm²: first AlMe₂(OiPr) monomer binds at O–H and loses Me as CH₄; and in this step the radical OH takes a hydrogen from the grafted group's L", "what_changes": "which ligand L reacts", "about": "These values are gathered from the members' own records, and the series may have further members that aren't given here. A pair of members is compared in the methods that have both. The methods disagree on it if two put it in opposite orders, each by more than any stated margin, and it's otherwise too close to tell if one is within that margin. Signs are counted likewise. A percentage is null where the mean size is within the margin. Agreement between methods doesn't show that they're right.", "quantities": [{"quantity": "the largest rise on the whole way from the reactants to the products, any desorption included, in eV", "methods_and_checks": ["Plane-wave PAW DFT on slabs in VASP 6.6.1, with no zero-point terms. A learned potential proposed the structures, r²SCAN+rVV10 converged them, and any other method is a single point on those. This sort of step hasn't been checked against measurements. Where 17 of our saddles' energies from the gas were set against experiments, mostly for small molecules on silicon and metals, r²SCAN+rVV10 was off by 0.38 eV on average (70% of their mean size), and too low in 16. On the same structures the error was 0.30 eV (55%) in rev-vdW-DF2, 0.28 eV (51%) in RPBE. These checks, and any counts of repeated searches, are from calculations in our DFT code, another code. On our DFT code's structures for 81 cases, VASP's barriers and energies differed from that code's by a mean 0.016 eV in r²SCAN+rVV10 (1.4% of their mean size), by 0.009 eV or less in HSE06-D3(BJ) and RPBE (under 1%), and by 0.031 eV in rev-vdW-DF2 (3%). In the 38 quickest of 64 cases that were repeated whole, r²SCAN+rVV10's values differed by a median 0.013 eV (1%). But three of those searches ended with another path or site, and had values up to fourfold, or 1.5 eV, apart. RPBE has no dispersion term, so can put a state that dispersion binds, as it does a large adsorbed molecule, far too high. The methods' agreement is therefore also counted without it."], "members": [{"member": "Me", "note": "No saddle was found. Its radical was aimed by rule, with no wider search.", "r²SCAN+rVV10": 0.97, "HSE06-D3(BJ)": 0.92, "rev-vdW-DF2": 0.9, "RPBE": 0.47}, {"member": "OiPr", "note": "No saddle was found. Its radical was aimed by rule, with no wider search.", "r²SCAN+rVV10": 0.67, "HSE06-D3(BJ)": 0.6, "rev-vdW-DF2": 0.65, "RPBE": 0.36}], "agreement": {"margin": 0.03, "all methods but RPBE": {"on_each_member's_sign": {"agree": 2, "disagree": 0}, "on_each_pair's_order": {"agree": 1, "disagree": 0}}, "all methods": {"on_each_member's_sign": {"agree": 2, "disagree": 0}, "on_each_pair's_order": {"agree": 1, "disagree": 0}}, "HSE06-D3(BJ) against r²SCAN+rVV10": {"on_each_member's_sign": {"agree": 2, "disagree": 0}, "on_each_pair's_order": {"agree": 1, "disagree": 0}, "mean_difference": -0.06, "mean_absolute_difference_as_percent_of_the_mean_size": 7.3, "mean_absolute_difference_in_changes_between_members_as_percent_of_their_mean_size": 6.7}, "rev-vdW-DF2 against r²SCAN+rVV10": {"on_each_member's_sign": {"agree": 2, "disagree": 0}, "on_each_pair's_order": {"agree": 1, "disagree": 0}, "mean_difference": -0.045, "mean_absolute_difference_as_percent_of_the_mean_size": 5.5, "mean_absolute_difference_in_changes_between_members_as_percent_of_their_mean_size": 16.7}, "RPBE against r²SCAN+rVV10": {"on_each_member's_sign": {"agree": 2, "disagree": 0}, "on_each_pair's_order": {"agree": 1, "disagree": 0}, "mean_difference": -0.405, "mean_absolute_difference_as_percent_of_the_mean_size": 49.4, "mean_absolute_difference_in_changes_between_members_as_percent_of_their_mean_size": 63.3}}}, {"quantity": "the reaction energy, in eV", "methods_and_checks": ["Plane-wave PAW DFT on slabs in VASP 6.6.1, with no zero-point terms. A learned potential proposed the structures, r²SCAN+rVV10 converged them, and any other method is a single point on those. This sort of step hasn't been checked against measurements. Where 17 of our saddles' energies from the gas were set against experiments, mostly for small molecules on silicon and metals, r²SCAN+rVV10 was off by 0.38 eV on average (70% of their mean size), and too low in 16. On the same structures the error was 0.30 eV (55%) in rev-vdW-DF2, 0.28 eV (51%) in RPBE. These checks, and any counts of repeated searches, are from calculations in our DFT code, another code. On our DFT code's structures for 81 cases, VASP's barriers and energies differed from that code's by a mean 0.016 eV in r²SCAN+rVV10 (1.4% of their mean size), by 0.009 eV or less in HSE06-D3(BJ) and RPBE (under 1%), and by 0.031 eV in rev-vdW-DF2 (3%). In the 38 quickest of 64 cases that were repeated whole, r²SCAN+rVV10's values differed by a median 0.013 eV (1%). But three of those searches ended with another path or site, and had values up to fourfold, or 1.5 eV, apart. RPBE has no dispersion term, so can put a state that dispersion binds, as it does a large adsorbed molecule, far too high. The methods' agreement is therefore also counted without it."], "members": [{"member": "Me", "note": "Its radical was aimed by rule, with no wider search.", "r²SCAN+rVV10": -0.8, "HSE06-D3(BJ)": -0.76, "rev-vdW-DF2": -0.84, "RPBE": -0.82}, {"member": "OiPr", "note": "Its radical was aimed by rule, with no wider search.", "r²SCAN+rVV10": -1.15, "HSE06-D3(BJ)": -1.12, "rev-vdW-DF2": -1.23, "RPBE": -1.21}], "agreement": {"margin": 0.03, "all methods but RPBE": {"on_each_member's_sign": {"agree": 2, "disagree": 0}, "on_each_pair's_order": {"agree": 1, "disagree": 0}}, "all methods": {"on_each_member's_sign": {"agree": 2, "disagree": 0}, "on_each_pair's_order": {"agree": 1, "disagree": 0}}, "HSE06-D3(BJ) against r²SCAN+rVV10": {"on_each_member's_sign": {"agree": 2, "disagree": 0}, "on_each_pair's_order": {"agree": 1, "disagree": 0}, "mean_difference": 0.035, "mean_absolute_difference_as_percent_of_the_mean_size": 3.6, "mean_absolute_difference_in_changes_between_members_as_percent_of_their_mean_size": 2.9}, "rev-vdW-DF2 against r²SCAN+rVV10": {"on_each_member's_sign": {"agree": 2, "disagree": 0}, "on_each_pair's_order": {"agree": 1, "disagree": 0}, "mean_difference": -0.06, "mean_absolute_difference_as_percent_of_the_mean_size": 6.2, "mean_absolute_difference_in_changes_between_members_as_percent_of_their_mean_size": 11.4}, "RPBE against r²SCAN+rVV10": {"on_each_member's_sign": {"agree": 2, "disagree": 0}, "on_each_pair's_order": {"agree": 1, "disagree": 0}, "mean_difference": -0.04, "mean_absolute_difference_as_percent_of_the_mean_size": 4.1, "mean_absolute_difference_in_changes_between_members_as_percent_of_their_mean_size": 11.4}}}]}